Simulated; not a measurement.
{"formula": "Sr2CuCoN2", "space_group": "Pmmm", "property": "magnetic ground state among collinear orders", "method": {"name": "r²SCAN", "program": "dft", "known_error": "On metals of V to Ni other than oxides and halides in our tests, it told rightly whether a magnet has a net moment or is an antiferromagnet in 82 of 96, made strong magnets' net moments 14% too large on average, and gave moments to 13 of 22 that have no magnetic order. Its competing phases and elements may have used any of our builds. Put on one zero, their energies agreed within 0.13 meV per atom in nine of ten, but about one magnetic run in fifty ended in another state."}, "notes": ["The moments are spins alone, and a site's is that within a sphere whose radius is about 0.4 of its atom's shortest bond.", "Plain r²SCAN's moments in the antiferromagnetic metals that we tested were about right where the measured ones are large, but 1 to 2 μB too high where those are about 2 μB or less. Plain r²SCAN also gives moments, small or large, to many metals that have no magnetic order."], "caution": "Some of these results are doubtful; see the notes after them.", "structure": {"cell": {"a": 3.601, "b": 3.752, "c": 7.599}, "sites": [["Sr", "2q", 0, 0, 0.2491], ["Cu", "1f", 0.5, 0.5, 0], ["Co", "1h", 0.5, 0.5, 0.5], ["N", "1b", 0.5, 0, 0], ["N", "1g", 0, 0.5, 0.5]], "relaxed_in": "r²SCAN", "starting_structure": "a calculated one, made by putting other elements into a structure from the Materials Project or the Crystallography Open Database and relaxing it with the learned potential PET-OMat"}, "values": {"magnetic_order": "antiferromagnetic", "kind_of_order_is_decided_in_this_method": true, "net_moment_μB_per_formula_unit": 0.0, "site_moments_μB": {"Co": [1.41, -1.41]}, "list_of_orders": [{"order": "spins opposed in all of the Co–Co pairs at 3.60 Å, all at 3.75 Å and none at 7.60 Å", "energy_meV_per_magnetic_atom": -394}, {"order": "the ground state's order (spins opposed in all of the Co–Co pairs at 3.60 Å, all at 3.75 Å and all at 7.60 Å)", "energy_meV_per_magnetic_atom": -391}, {"order": "spins opposed in all of the Co–Co pairs at 3.60 Å, none at 3.75 Å and none at 7.60 Å", "energy_meV_per_magnetic_atom": -378}, {"order": "parallel spins", "energy_meV_per_magnetic_atom": 0}]}, "ground_state": {"method": "r²SCAN", "program": "dft", "energy_above_hull_meV_per_atom": 24}, "notes_on_the_results": {"notes": ["By their coarse meshes of k-points, the list's energies can be several meV off.", "Spins are opposed in all of the Co–Co pairs at 3.60 Å and in all at 3.75 Å. The spins form alternating (111) layers, 2.5 Å apart. The pairs that N bridges at over 140° are Co–N–Co at 3.60 Å (180°), all opposed.", "This is the lowest state found from 20 collinear starts. The list's distances and energies, per Co, are from rougher runs with fewer k-points, on one structure close to the final one. With the two compared states relaxed and with the full k-points, this state lies 353 meV per Co below parallel spins. The order that is lowest in the list ends 0.2 meV per Co above this one. The list leaves out further states, from +0.2 up.", "The ground state's bands, in r²SCAN, touch or overlap only slightly, and that functional can close a real gap."]}}